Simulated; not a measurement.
{"formula": "Nb5Ir4Zn", "space_group": "P4/mmm", "property": "optical response and colour of a metal", "method": {"name": "r²SCAN", "program": "dft", "known_error": "In our tests on 21 metals, its reflectance near 633 nm missed the measured one by 4 percentage points in the median, but by 19 to 28 in copper, TiN and AuAl₂, and in an earlier test by 38 in VN."}, "notes": ["The spectrum is that of independent particles, without local fields or spin–orbit coupling. The free electrons' damping isn't calculated, but taken as 0.1 eV. The transitions between bands are smeared by 0.1 eV, and their lifetimes, which would smooth peaks and dips, are left out.", "A reflectance is a flat surface's at normal incidence, and the colour is that of its mirror reflection in daylight. They and ε are means over polarisations. The film is free-standing and has that mean ε, and the sunlight is AM1.5G. The sphere is far smaller than the wavelength, and a value for a range is a mean over photon energy.", "The lowest plasmon is taken as the first energy at which ε₁ rises through zero with an ε₂ under 2, or under 5 if that zero is sharp. The strongest peak of energy loss can lie far higher. Over 8 eV ε₁ often grazes zero, so the plasmon can be many eV wide, and another zero could have counted. Its energy hasn't been tested against measurement."], "structure": {"cell": {"a": 2.861, "c": 19.398}, "sites": [["Nb", "1a", 0, 0, 0], ["Nb", "2g", 0, 0, 0.1997], ["Nb", "2g", 0, 0, 0.3976], ["Ir", "2h", 0.5, 0.5, 0.0991], ["Ir", "2h", 0.5, 0.5, 0.2992], ["Zn", "1d", 0.5, 0.5, 0.5]], "relaxed_in": "r²SCAN", "starting_structure": "a calculated one from the Alexandria database"}, "values": {"unscreened_plasma_energy_of_free_electrons_eV": 6.22, "least_unscreened_plasma_energy_over_polarisations_eV": 4.55, "polarisation_of_plasmon_and_onset": "across c", "lowest_plasmon_eV": 13.67, "interband_onset_eV": null, "reflectance_percent": {"450 nm": 58, "550 nm": 57, "633 nm": 52, "650 nm": 51}, "permittivity_at_633_nm": {"ε1": 14, "ε2": 24}, "interband_ε2": {"0.5 eV": 74, "0.75 eV": 41, "1 eV": 28, "1.25 eV": 14, "1.5 eV": 14, "2 eV": 26, "3 eV": 24, "5 eV": 13}, "colour_CIELAB": {"L*": 80, "a*": -2, "b*": -2, "C*": 3}, "sunlight_absorbed_by_an_opaque_piece_percent": 38, "daylight_through_a_10_nm_film_percent": 14, "width_of_hyperbolic_range_eV": 0.0, "absorption_of_a_small_sphere_in_water_um2_per_um3": {"400 to 700 nm": 8.9, "700 to 1350 nm": 6.1}, "mean_interband_ε2_from_800_to_2500_nm": 31}, "ground_state": {"method": "r²SCAN", "program": "dft", "energy_above_hull_meV_per_atom": 61, "magnetic_order": "none"}, "notes_on_the_results": {"notes": ["The free electrons' plasma energy is 6.22 eV (6.9 across c and 4.5 along c). The plasmon is given for light polarised across c, where the crystal conducts best. That polarisation's ε₁ first rises through zero at 1.51 eV, but with an ε₂ of 14 that is too damped to count as a plasmon. The lowest zero that is sharp, or has little loss, is the plasmon at 13.67 eV.", "Up to 8 eV, the mean ε₂ of the transitions between bands has a local peak of 31 at 2.3 eV. For light polarised across c, the ε₂ of the transitions between bands is already over 1 at 0.3 eV, the lowest energy that is looked at, so no onset is given. A clear window, in which it stays under 1 just above the plasmon, is looked for only where the plasmon lies under 5 eV.", "At 633 nm, depending on the polarisation, it reflects 53% across c and 51% along c, a contrast of 3 points by the unrounded values.", "Between 0.5 and 5 eV, a small sphere of it in water absorbs with its most prominent peak at 1.45 eV, where its cross-section for each volume is 11 μm² per μm³ and ε is −3.3 + 14i for the polarisation that absorbs most. By 5 eV that cross-section has risen further, to 42. The sphere's plasmon needs ε₁ near −3.5 and a small ε₂.", "From 2.63 eV to 3.84 eV, ε₁ is negative for one polarisation and positive for another, and that is the widest of several such stretches. But to count as hyperbolic it has to be larger in size than ε₂ in both, and no such range is 0.05 eV wide. Within that stretch it comes nearest at 3.09 eV, where ε is −7.0 + 25i across c and 5.4 + 19i along c."]}, "run_times": {"this_property": ["r²SCAN single point with independent-particle optics (10 atoms, 484 k-points, 242-point k-mesh for the optics, 171 bands, k·p interpolation between the k-points): 2.7 min on 4 vCPUs (AMD EPYC)."]}}